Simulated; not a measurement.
{"formula": "Mo5CrGa2", "space_group": "P-4m2", "property": "Bader charges", "method": {"name": "r²SCAN, with Bader's analysis of the density", "program": "our DFT code", "known_error": "In our tests on over 100 crystals, our DFT code's and VASP's mean charges of an element differed by 0.01 e in the median, and by about 0.3 e at most, in perchlorates, where our DFT code's match a calculation with all the electrons."}, "notes": ["Sites are numbered by element in the order of the structure's list, and are given only where an element's atoms differ by 0.05 e or more.", "A Bader charge is not an oxidation state: in a salt it's usually smaller, and in an alloy it also counts how the atoms share the space.", "Our own script averages the atoms' charges, and gives any maximum of the density on a bond between two like atoms of a non-metal or metalloid to those atoms.", "Electrons between the atoms, as in an electride, count as an atom's unless the density has a maximum there.", "The remaining notes are on the crystal's structure and ground state.", "r²SCAN puts the magnetic metals Cr, Fe and Co too low in energy beside many of their compounds, so one that has been made can seem unstable, most of all where that element is among its competing phases.", "r²SCAN can give a metal moments that are too large, or that the real one lacks, and can choose the wrong order."], "values": {"mean_charges_e": {"Mo": 0.05, "Cr": 0.42, "Ga": -0.33}, "charges_of_unlike_sites_e": {"Mo1": -0.02, "Mo2": 0.06}, "mean_basin_volumes_Å3": {"Mo": 15.7, "Cr": 11.7, "Ga": 13.8}}, "structure": {"cell": {"a": 4.918, "c": 4.862}, "sites": [["Mo", "1a", 0, 0, 0], ["Mo", "4k", 0.2487, 0.5, 0.2462], ["Cr", "1d", 0, 0, 0.5], ["Ga", "2g", 0, 0.5, 0.7414]], "relaxed_in": "r²SCAN", "starting_structure": "a calculated one from the Open Quantum Materials Database"}, "ground_state": {"method": "r²SCAN", "program": "our DFT code", "energy_above_hull_meV_per_atom": 59, "magnetic_order": "ferromagnetic"}, "run_times": {"this_property": ["Our DFT code, r²SCAN single point with Bader charges (8 atoms, 768 k-points, spin-polarised): 2.4 min on 4 vCPUs (AMD EPYC)."]}}